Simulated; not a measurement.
{"property": "energy of a planar fault in a random alloy", "host": "Cu", "host_structure": "fcc", "alloy": "Cu(1−x)Zn(x) at x = 0.083", "fault": "intrinsic stacking fault on (1 1 1)", "series": ["The intrinsic stacking fault on (1 1 1) in fcc Cu(1−x)Zn(x)", "The intrinsic stacking fault on (1 1 1) in fcc Cu with a guest on a twelfth of the sites of Cu"], "definition": "The energy is the excess over the same cell before it slips, for each unit of area. It's the mean over six planes, each slipped in turn, with no atoms changing places, and so with no segregation. The alloy is taken as random, in the host's structure, and needn't be stable so.", "method": "r²SCAN, with plane waves and PAW, in a leaning periodic cell of 72 atoms with no vacuum, and one fault in its 12 Å. The cell is a special quasirandom one of our own making, with as many guests in each plane, annealed so that their pairs, and the changes in those on slipping, are near a random alloy's. Its volume and atoms were relaxed. After each slip the atoms and the cell's height relaxed again. The plane waves faded out smoothly about a cutoff of 450 eV, with Gaussian smearing of 0.2 eV, and energies are taken to zero width. It was relaxed on 3×3×2 k-points, and its energy is on 6×6×4. The DFT code's search for lower electronic states ran on each final structure, on the coarser mesh, and included magnetic ones. PBEsol and RPBE repeated every slip as single points on r²SCAN's structures, at 360 and 360 eV. The structures were scaled by 0.997 for PBEsol and 1.027 for RPBE, which brings the pure host to that functional's own volume. There is no spin–orbit coupling, and no vibration or temperature. r²SCAN took 3 such cells, from different seeds, and the energy is their mean. The other methods took the first alone, and add r²SCAN's change from that to the mean. The details below are the first's.", "known_errors": "The changes from the pure host missed their check against six measured alloys, of Cu, Ag, Ni and Ge. All fell, as measured, but five fell too far, and the median error was 91% (19 mJ/m²). In Cu that can take the energy below zero, where the measured ones stay positive. The one semiconductor was GeSi, whose measured change is within its own error. Real alloys needn't be random. Denser k-meshes moved three metallic alloys' energies by about 2 mJ/m² or less, which is up to a third of a small one. Six pure metals in this short cell were within 3 mJ/m² of their own records, which is 16% for Ag. Dilute cells from different seeds can be alike, and then understate the error. ", "fault_energy_mJ_per_m2": {"r2SCAN": 28.8, "PBEsol": 24.3, "RPBE": 24.8}, "agreement": "The methods agree on the sign. They span 4.5, or 17% of their mean size.", "by_cell_r2SCAN_mJ_per_m2": [28.9, 28.7, 28.8], "by_slip_mJ_per_m2": {"r2SCAN": [28.2, 27.8, 14.0, 45.4, 28.7, 29.0], "PBEsol": [23.7, 23.2, 9.4, 41.2, 24.0, 24.4], "RPBE": [24.4, 24.0, 12.2, 39.4, 24.5, 24.8]}, "standard_deviation_of_single_slips_r2SCAN_mJ_per_m2": 10.0, "at_the_fault_r2SCAN": {"on_the_coarser_mesh_mJ_per_m2": -5.9, "expansion_along_the_normal_ang": 0.0, "bonds_across_a_plane": {"Cu–Cu": {"count": 30.3, "mean_ang": 2.544}, "Cu–Zn": {"count": 5.3, "mean_ang": 2.552}, "Zn–Zn": {"count": 0.3, "mean_ang": 2.598}}}, "before_the_slip_r2SCAN": {"a_ang": 3.592, "a_over_the_host's": 1.0046, "bonds_in_the_cell": {"Cu–Cu": {"count": 362.0, "mean_ang": 2.538}, "Cu–Zn": {"count": 68.0, "mean_ang": 2.551}, "Zn–Zn": {"count": 2.0, "mean_ang": 2.618}}, "mean_bader_charges_e": {"Cu": -0.02, "Zn": 0.23}, "cell_ang": [[7.62, -4.4, 0.0], [0.0, 8.799, 0.0], [0.0, 0.0, 12.444]], "atoms_ang": ["Cu 1.265 0.734 1.050", "Cu 2.537 2.932 1.040", "Cu 3.801 0.743 1.048", "Cu 5.074 2.946 1.035", "Zn 6.349 0.738 1.036", "Cu 0.008 7.338 1.040", "Cu 1.277 5.127 1.036", "Cu 2.536 -1.476 1.046", "Cu 3.796 5.124 1.017", "Cu 5.067 -1.467 1.025", "Cu 6.354 -3.671 1.026", "Cu 0.001 2.923 1.040", "Cu 2.538 1.466 3.110", "Cu 3.796 3.651 3.111", "Cu 5.074 1.471 3.125", "Cu 6.354 3.651 3.107", "Cu 0.006 5.871 3.123", "Cu 1.273 -0.734 3.110", "Cu 2.524 5.863 3.112", "Cu 3.805 -0.725 3.109", "Zn 5.060 -2.949 3.082", "Cu 6.354 -0.728 3.118", "Cu 0.010 1.460 3.105", "Cu 1.268 3.667 3.108", "Cu 0.002 -0.019 5.170", "Cu 1.290 2.212 5.169", "Cu 2.554 -0.006 5.165", "Cu 3.811 2.198 5.186", "Cu 5.081 0.010 5.189", "Cu 6.349 2.196 5.188", "Cu 0.014 4.419 5.188", "Cu 1.275 6.602 5.186", "Cu 2.544 4.405 5.185", "Cu 3.804 -2.198 5.191", "Cu 5.075 4.381 5.191", "Zn 6.372 -2.193 5.216", "Zn 1.292 0.723 7.228", "Cu 2.554 2.950 7.254", "Cu 3.828 0.733 7.255", "Cu 5.081 2.927 7.260", "Cu 6.354 0.734 7.260", "Cu -0.006 7.316 7.254", "Cu 1.277 5.139 7.260", "Cu 2.550 -1.479 7.256", "Cu 3.813 5.133 7.261", "Cu 5.079 -1.464 7.272", "Cu 6.338 -3.683 7.269", "Cu 0.015 2.957 7.273", "Cu 2.554 1.482 9.328", "Cu 3.814 3.672 9.331", "Cu 5.081 1.469 9.328", "Cu 6.341 3.653 9.335", "Cu -0.003 5.862 9.330", "Cu 1.263 -0.753 9.328", "Cu 2.539 5.866 9.331", "Cu 3.809 -0.734 9.322", "Cu 5.063 -2.930 9.337", "Cu 6.341 -0.718 9.334", "Zn -0.019 1.479 9.366", "Cu 1.282 3.683 9.337", "Cu -0.012 -0.009 11.421", "Cu 1.271 2.215 11.425", "Zn 2.537 0.000 11.410", "Cu 3.818 2.217 11.406", "Cu 5.080 0.003 11.392", "Cu 6.349 2.205 11.396", "Cu 0.003 4.395 11.398", "Cu 1.262 6.582 11.406", "Cu 2.541 4.398 11.403", "Cu 3.808 -2.209 11.403", "Cu 5.079 4.404 11.404", "Cu 6.335 -2.192 11.423"]}, "run_times": ["r²SCAN relaxation of the perfect crystal, in the DFT code (1 atoms): 12 s on 8 vCPUs (AMD EPYC).", "r²SCAN relaxation and single point of the perfect alloy, in the DFT code, 3 runs (72 atoms): 563 to 767 s each on 16 vCPUs (AMD EPYC).", "r²SCAN relaxation and single point of the alloy, slipped on one plane, in the DFT code, 18 runs (72 atoms): 441 to 591 s each on 16 vCPUs (AMD EPYC).", "PBEsol search for the perfect crystal's volume, in the DFT code (1 atoms): 4 s on 8 vCPUs (AMD EPYC).", "PBEsol single points on r²SCAN's structures, in the DFT code, 7 runs (72 atoms): 190 to 250 s each on 16 vCPUs (AMD EPYC).", "RPBE search for the perfect crystal's volume, in the DFT code (1 atoms): 6 s on 8 vCPUs (AMD EPYC).", "RPBE single points on r²SCAN's structures, in the DFT code, 7 runs (72 atoms): 149 to 208 s each on 16 vCPUs (AMD EPYC)."]}